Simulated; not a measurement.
{"formula": "Po", "space_group": "Pm-3m", "property": "optical response and colour of a metal", "method": {"name": "r²SCAN+rVV10", "program": "dft", "known_error": "In our tests on 21 metals, its reflectance near 633 nm missed the measured one by 4 percentage points in the median, but by 19 to 28 in copper, TiN and AuAl₂, and in an earlier test by 38 in VN."}, "notes": ["The spectrum is that of independent particles, without local fields or spin–orbit coupling. The free electrons' damping isn't calculated, but taken as 0.1 eV. The transitions between bands are smeared by 0.1 eV, and their lifetimes, which would smooth peaks and dips, are left out.", "A reflectance is a flat surface's at normal incidence, and the colour is that of its mirror reflection in daylight. They and ε are means over polarisations. The film is free-standing and has that mean ε, and the sunlight is AM1.5G. The sphere is far smaller than the wavelength, and a value for a range is a mean over photon energy.", "The lowest plasmon is taken as the first energy at which ε₁ rises through zero with an ε₂ under 2, or under 5 if that zero is sharp. The strongest peak of energy loss can lie far higher.", "The remaining notes are on the crystal's structure and ground state.", "A real form can lie above another if it is made at high pressure or temperature. DFT can also misrank two forms, as r²SCAN puts rutile above anatase, and hcp Co above bcc."], "values": {"unscreened_plasma_energy_of_free_electrons_eV": 10.89, "lowest_plasmon_eV": 5.38, "interband_onset_eV": null, "reflectance_percent": {"450 nm": 98, "550 nm": 98, "633 nm": 98, "650 nm": 98}, "permittivity_at_633_nm": {"ε1": -30, "ε2": 1.7}, "interband_ε2": {"0.5 eV": 9.9, "0.75 eV": 2.6, "1 eV": 1.1, "1.25 eV": 0.55, "1.5 eV": 0.32, "2 eV": 0.14, "3 eV": 0.04, "5 eV": 0.04}, "plasmonic_quality_−ε1/ε2_at_633_nm": 17, "colour_CIELAB": {"L*": 99, "a*": 0, "b*": 0, "C*": 0}, "sunlight_absorbed_by_an_opaque_piece_percent": 2, "daylight_through_a_10_nm_film_percent": 33, "absorption_of_a_small_sphere_in_water_um2_per_um3": {"400 to 700 nm": 1.4, "700 to 1350 nm": 0.21}, "mean_interband_ε2_from_800_to_2500_nm": 2.0}, "structure": {"cell": {"a": 3.316}, "sites": [["Po", "1a", 0, 0, 0]], "relaxed_in": "r²SCAN+rVV10", "starting_structure": "a measured one from the Crystallography Open Database"}, "ground_state": {"method": "r²SCAN+rVV10", "program": "dft", "energy_above_hull_meV_per_atom": 24, "magnetic_order": "none"}, "notes_on_the_results": {"notes": ["With the transitions between bands, the lowest plasmon lies at 5.38 eV, where the mean ε₁ rises through zero and ε₂, with the free electrons' part, is 0.14.", "Up to 8 eV, the mean ε₂ of the transitions between bands has a local peak of 9.2 at 7.1 eV. It is already over 1 at 0.3 eV, the lowest energy that is looked at, so no onset is given. But it falls under 1 higher up. Counting only energies below 5 eV, it stays there longest from 1.03 eV, and that stretch ends at 6.42 eV. A clear window, in which it stays under 1 just above the plasmon, is looked for only where the plasmon lies under 5 eV.", "Between 0.5 and 5 eV, a small sphere of it in water absorbs with its most prominent peak at 4.22 eV, where its cross-section for each volume is 2523 μm² per μm³ and ε is −3.5 + 0.18i. The sphere's plasmon needs ε₁ near −3.5 and a small ε₂.", "The remaining notes are on the crystal's structure and ground state.", "The crystal lies 24 meV per atom above another structure of this formula, one built by analogy with a form of Te, in space group P3_221."]}, "run_times": {"this_property": ["r²SCAN+rVV10 single point with independent-particle optics (1 atom, 1,458 k-points, 11 empty bands): 35 s on 4 vCPUs (Intel Xeon Platinum 8259CL)."]}}